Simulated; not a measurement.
{"formula": "Ba5Sr4In4", "space_group": "I4/m", "property": "electric field gradients and quadrupole couplings", "method": {"name": "r²SCAN", "program": "dft", "known_error": "These runs use the DFT code's usual PAW data, as the ground state did."}, "notes": ["The gradients are for atoms at rest. Vzz is the tensor's principal value of largest size. A coupling is the size of eQVzz/h, for the isotope's tabulated quadrupole moment Q (Stone, IAEA, INDC(NDS)-0833, 2021). A site's number counts its element's sites in the structure's order.", "Spin–orbit coupling is left out, which can move the gradients at and beside In. In our tests it moved some heavy elements' by next to nothing, and Bi's in Bi₂Se₃ by over half.", "The gradients are those of the magnetic state, whose order, uneven filling of the orbitals or slight distortion can give a site a gradient or an asymmetry that the structure's symmetry forbids. Where it makes a site's atoms differ, the largest is given. An NQR line leaves out the hyperfine field of that order, which would split it."], "caution": "Some of these results are doubtful; see the notes after them.", "structure": {"cell": {"a": 13.822, "c": 5.928}, "sites": [["Ba", "2a", 0, 0, 0], ["Ba", "8h", 0.1149, 0.3733, 0], ["Sr", "8h", 0.3143, 0.6095, 0], ["In", "8h", 0.1042, 0.7627, 0]], "relaxed_in": "r²SCAN", "starting_structure": "a calculated one, made by putting other elements into a structure from the Materials Project or the Crystallography Open Database and relaxing it with the learned potential PET-OMat"}, "values": {"sites": {"Ba1": {"Vzz_1e21_V_per_m2": 10.8, "asymmetry": 0.0, "isotope": "137Ba", "quadrupole_coupling_size_MHz": 61.4, "highest_NQR_line_MHz": 30.7}, "Ba2": {"Vzz_1e21_V_per_m2": 5.02, "asymmetry": 0.42, "isotope": "137Ba", "quadrupole_coupling_size_MHz": 28.7, "highest_NQR_line_MHz": 14.7}, "Sr": {"Vzz_1e21_V_per_m2": 1.38, "asymmetry": 0.76, "isotope": "87Sr", "quadrupole_coupling_size_MHz": 10.2, "highest_NQR_line_MHz": 1.61}, "In": {"Vzz_1e21_V_per_m2": -5.89, "asymmetry": 0.44, "Vzz_axis": "along c", "isotope": "115In", "quadrupole_coupling_size_MHz": 110, "highest_NQR_line_MHz": 18.0}}}, "ground_state": {"method": "r²SCAN", "program": "dft", "energy_above_hull_meV_per_atom": 21, "magnetic_order": "ferromagnetic", "kind_of_order_is_decided_in_this_method": false}, "notes_on_the_results": {"notes": ["By Löwdin's projections in the DFT code, In's p orbital along the axis of Vzz holds 0.87 electrons, and the two across it 0.78 each on average. These counts move charge from anions to cations, so they compare only between sites with like neighbours, and to about 0.03 electron. In our tests an imbalance of under 0.2 electron followed the gradient poorly.", "At Ba1, Ba2 and Sr, a coarser mesh of k-points may change the gradient by up to a quarter, or by 0.04 × 10²¹ V/m² where it is small.", "The remaining notes are on the crystal's structure and ground state.", "The magnetic order is undecided, since a rougher run with opposed spins, which are slight within the atomic spheres, ended near or below parallel spins and wasn't followed up. DFT often gives a metal weak moments that the real one lacks, so this one's may not be real."]}, "run_times": {"this_property": ["r²SCAN single point with electric field gradients (13 atoms, 375 k-points, spin-polarised): 3.0 min on 16 vCPUs (Intel Xeon).", "r²SCAN single point with electric field gradients on a coarser k-mesh as a check (13 atoms, 160 k-points, spin-polarised): 2.1 min on 4 vCPUs (Intel Xeon).", "r²SCAN single point, 2 runs (13 atoms, 160 k-points, spin-polarised): 1.9 to 6.5 min each on 16 vCPUs (AMD EPYC).", "Together these used 3.2 vCPU-hours."]}}